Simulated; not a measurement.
{"formula": "Ba3Ge6O9N4", "space_group": "P3", "property": "Seebeck coefficient against doping and temperature", "of": {"carriers": "electrons"}, "method": {"name": "Boltzmann equation at a constant relaxation time, on r²SCAN's bands with spin–orbit coupling", "program": "The DFT code and BoltzTraP2 26.3.1", "known_error": "In our only tests with gaps over 1 eV in r²SCAN, on three oxides and TiCoSb, whose gaps reach 2.2 eV, it fell short of all 14 measured coefficients, typically by a third."}, "notes": ["BoltzTraP2 interpolated the bands from 46 k-points that symmetry leaves distinct, and misses further points near the edges by about 1 meV.", "Each mass is that of one parabolic band with as many electrons and the same conductivity or Seebeck coefficient.", "The values without an axis are for grains of all orientations side by side.", "While one sign of carrier conducts, the coefficient depends on how the relaxation time changes with energy, and not on its length. The second set of values has scattering in proportion to the density of states, which in doped crystals missed measurements by more, nearly always falling short, and sometimes had the wrong sign.", "The highest power factor is sought among the dopings of 10¹⁷ to 10²¹ per cm³ that give the coefficient the carriers' own sign, and leave the Fermi level within 0.5 eV of the gap.", "Doping only moves the Fermi level in the static crystal's bands, which is crude at 10²¹ per cm³. Phonon drag and polarons are left out, and whether the crystal can be so doped or so heated isn't calculated.", "The remaining notes are on the crystal's structure and ground state.", "The gap in r²SCAN is typically 20 to 30% too narrow, by our tests."], "caution": "Some of these results are doubtful; see the notes after them.", "values": {"net_doping_per_cm3": [1e+18, 1e+19, 1e+20, 1e+21], "seebeck_coefficient_microvolt_per_K": {"300 K": [-375, -187, -57, null], "600 K": [-466, -272, -107, null], "900 K": [-521, -325, -147, null]}, "seebeck_coefficient_with_scattering_by_density_of_states_microvolt_per_K": {"300 K": [-324, -144, -33, null], "600 K": [-414, -222, -68, null], "900 K": [-466, -271, -98, null]}, "seebeck_coefficient_by_axis_microvolt_per_K": {"a": {"300 K": [-375, -188, -57, null], "600 K": [-467, -273, -108, null], "900 K": [-523, -327, -149, null]}, "c": {"300 K": [-374, -187, -55, null], "600 K": [-464, -270, -103, null], "900 K": [-516, -320, -139, null]}}, "conductivity_over_relaxation_time_1e18_per_ohm_m_s": {"300 K": [0.069, 0.68, 6.3, null], "600 K": [0.066, 0.65, 6.1, null], "900 K": [0.063, 0.63, 5.9, null]}, "conductivity_over_relaxation_time_by_axis_1e18_per_ohm_m_s": {"a": {"300 K": [0.075, 0.74, 6.9, null], "600 K": [0.072, 0.71, 6.7, null], "900 K": [0.069, 0.69, 6.5, null]}, "c": {"300 K": [0.057, 0.57, 5.1, null], "600 K": [0.054, 0.54, 4.9, null], "900 K": [0.051, 0.51, 4.7, null]}}, "fermi_level_above_the_conduction_band_bottom_eV": {"300 K": [-0.05, 0.02, 0.18, null], "600 K": [-0.15, -0.02, 0.17, null], "900 K": [-0.28, -0.09, 0.15, null]}, "conductivity_mass_in_electron_masses": {"300 K": [0.41, 0.41, 0.45, null], "600 K": [0.43, 0.43, 0.46, null], "900 K": [0.45, 0.45, 0.48, null]}, "seebeck_mass_in_electron_masses": {"300 K": [0.4, 0.4, 0.41, null], "600 K": [0.4, 0.41, 0.42, null], "900 K": [0.41, 0.41, 0.42, null]}, "highest_power_factor_over_relaxation_time_1e10_W_per_m_K2_s": {"300 K": 2.6, "600 K": 7.1, "900 K": 13}, "doping_at_that_power_factor_per_cm3": {"300 K": 2e+19, "600 K": 6e+19, "900 K": 1e+20}, "seebeck_coefficient_at_that_power_factor_microvolt_per_K": {"300 K": -131, "600 K": -134, "900 K": -139}, "gap_of_these_bands_eV": 3.73}, "structure": {"cell": {"a": 7.54, "c": 6.974}, "sites": [["Ba", "1a", 0, 0, 0], ["Ba", "1b", "1/3", "2/3", 0.1364], ["Ba", "1c", "2/3", "1/3", 0.1728], ["Ge", "3d", 0.037, 0.7818, 0.4745], ["Ge", "3d", 0.4456, 0.0672, 0.6996], ["O", "3d", 0.0043, 0.3745, 0.9327], ["O", "3d", 0.1165, 0.42, 0.5178], ["O", "3d", 0.2935, 0.2886, 0.2378], ["N", "1a", 0, 0, 0.5334], ["N", "3d", 0.4197, 0.2936, 0.6432]], "relaxed_in": "r²SCAN", "starting_structure": "a guess, made by putting other elements into another crystal's structure, and relaxing or resizing it with learned potentials"}, "ground_state": {"method": "r²SCAN", "program": "dft", "energy_above_hull_meV_per_atom": 1, "magnetic_order": "none"}, "notes_on_the_results": {"notes": ["The bands have a gap of 3.73 eV, against a gap of 3.73 eV without spin–orbit coupling.", "Within 0.3 eV of their bottom, the conduction bands have minima at Γ (one valley).", "A null Seebeck coefficient at one doping is where the Fermi level would lie over 0.5 eV beyond the gap, which wasn't calculated."]}, "run_times": {"this_property": ["r²SCAN+SOC single point with band energies, 3 runs (22 atoms, 36 k-points): from 16 s (bands at 9 k-points) to 33 s (bands at 49 k-points) on 16 vCPUs (AMD EPYC), summing to 71 s.", "BoltzTraP2, band interpolation and Boltzmann transport (22 atoms, 28 bands, 46 irreducible k-points): 7 s on 4 vCPUs (Intel Xeon).", "BoltzTraP2, band interpolation and search for valleys (22 atoms, 28 bands, 46 irreducible k-points): 2 s on 4 vCPUs (Intel Xeon).", "Together these used 20 vCPU-minutes."]}}